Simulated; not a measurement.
{"formula": "Li4CoSiO6", "space_group": "C2", "property": "magnetic ground state among collinear orders", "method": {"name": "r²SCAN+U (U = 2.3 eV on Co)", "program": "dft", "known_error": "On oxides and halides with a U in our tests, it told rightly whether a magnet has a net moment or is an antiferromagnet in 158 of 184, missed measured ordered moments by 0.3 μB on average, and gave an order to 10 of 11 that really have none. Its competing phases and elements may have used any of our builds. Put on one zero, their energies agreed within 0.13 meV per atom in nine of ten, but about one magnetic run in fifty ended in another state."}, "notes": ["The moments are spins alone, and a site's is that within a sphere whose radius is about 0.4 of its atom's shortest bond.", "A label such as O2 counts that element's sites, in the structure's order.", "In our tests on oxides, the gap in r²SCAN with a U missed measured ones by 0.5 eV on average, and was about as often too wide as too narrow."], "caution": "Some of these results are doubtful; see the notes after them.", "values": {"magnetic_order": "ferromagnetic", "kind_of_order_is_decided_in_this_method": false, "net_moment_μB_per_formula_unit": 1.0, "magnetisation_T": 0.13, "site_moments_μB": {"Co": 0.95, "O2": 0.03, "O3": -0.04}, "list_of_orders": [{"order": "spins opposed in none of the Co–Co pairs at 4.79 Å and all at 4.95 Å", "energy_meV_per_magnetic_atom": 0.0}, {"order": "parallel spins", "energy_meV_per_magnetic_atom": 0}, {"order": "spins opposed in all of the Co–Co pairs at 4.79 Å and none at 4.95 Å", "energy_meV_per_magnetic_atom": 0.2}, {"order": "spins opposed in all of the Co–Co pairs at 4.79 Å and all at 4.95 Å", "energy_meV_per_magnetic_atom": 0.2}]}, "structure": {"cell": {"a": 4.815, "b": 8.271, "c": 4.954, "beta": 109.55}, "sites": [["Li", "2a", 0, 0, 0], ["Li", "2a", 0, 0.3205, 0], ["Li", "2a", 0, 0.647, 0], ["Li", "2b", 0, 0.1558, 0.5], ["Co", "2b", 0, 0.4875, 0.5], ["Si", "2b", 0, 0.8254, 0.5], ["O", "4c", 0.2088, 0.6649, 0.7186], ["O", "4c", 0.2364, 0.8377, 0.285], ["O", "4c", 0.2428, 0.9722, 0.7197]], "relaxed_in": "r²SCAN+U (U = 2.3 eV on Co)", "starting_structure": "a calculated one from the Open Quantum Materials Database"}, "ground_state": {"method": "r²SCAN+U", "program": "dft", "energy_above_hull_meV_per_atom": 32}, "notes_on_the_results": {"notes": ["By their coarse meshes of k-points, the list's energies can be several meV off.", "The magnetic order is undecided, since the lowest states are too close to rank with confidence. One of them has opposed spins and no net moment, and the values are for another.", "This is the lowest state found from 12 collinear starts. The list's distances and energies, per Co, are from rougher runs with fewer k-points, on the structure relaxed from parallel spins. With the full k-points, and relaxed only where that promised a gain, the best other state lies within 0.1 meV per Co of it. The gap depends on the order: in r²SCAN+U and on the same k-points, another state, with opposed spins and no net moment, has a gap that is 0.11 eV wider. The list leaves out further states, from +1.0 up.", "The electrons with a U may settle in several states, and this is the lowest that a search found in this cell. A run that starts from free atoms' orbitals, with high parallel spins, ends instead in a metal with moments of 2.4 μB. That lies 81 meV per atom above the lowest state that a search of the orbitals finds, with both on a starting guess that a learned potential had relaxed and DFT hadn't."]}}